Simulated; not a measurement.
{"step": "MoO2I2* → MoOI2* + O*", "covered_by": "CH3*, 8 in the cell, or 7.1 a nm²", "face": "Mo(110)", "about": "Part of a network of reactions for the thermal atomic layer deposition of Mo on itself. The slab was cut from the crystal at rev-vdW-DF2's lattice (a = 3.149 Å), and is 6.7 Å thick, with its lowest 50% of atoms held. In rev-vdW-DF2's tests of this slab with Cl, CO and an adatom, a finer k-mesh than the energies' moved an energy of adsorption by up to 0.03 eV (1.5%), a wider cell (where the site was the same) by 0.02 eV (0.8%), and more held layers by 0.02 eV (0.9%), where the percentages are of those energies' mean size. ", "method": "Plane-wave PAW DFT in our DFT code. rev-vdW-DF2 made the structures and vibrations, from starts that learned potentials proposed, and r²SCAN+rVV10, optB88-vdW and RPBE are single points on those structures. optB88-vdW is close kin to rev-vdW-DF2, so their agreement shows little. RPBE has no dispersion, so it binds large fragments too weakly, to the slab and to each other. A star marks what is adsorbed. Energies are electronic, with no zero-point energy unless they say so. PET-MAD ran with D3 dispersion. The slab is Mo64, with its lowest 32 atoms held, in a cell of 1.12 nm² by 25 Å, with a dipole correction. Its k-mesh is 2×2 shifted for structures and 3×3 for energies, which are extrapolated from a Gaussian smearing of 0.2 eV. Each energy had a search for lower electronic states. rev-vdW-DF2's also tested for a magnet, and the other methods have spin only where it found one. In a bond or a structure the slab's atoms are marked (s) and the layer's (l), and z is from the slab's highest atom under the layer alone. Atoms count as bonded within 1.22 times the sum of their covalent radii plus 0.1 Å, and hollows of different stacking aren't told apart. Wavenumbers are with the slab held still, so by the reduced mass the stretch of a bond to one of its atoms is too low, by up to about half where that atom is much the lighter. The layer is held still too, so the stretch of a heavy atom's bond to one of its light atoms can be several times too low. The layer's copies are spectators, and whatever the equation names is added to them. Every structure has that same count, which stay whole on the slab but are arranged anew, and its energy is taken against the layer alone, as its own search arranged it, which needn't be the lowest way. What is added can squeeze the spectators into the rest of a small cell, which can cost more than on a wide face at this coverage. Only a metal atom that is added, bare or in a complex, may bond to spectators, and not if one of its ligands is their like. Any other bond to one counts as another species, and so as another step. Whether such a layer would form, or last at a process's temperature, isn't tested here. Each reactant and product is at its lowest found, in a cell of its own with the whole layer. But MoO2I2* was sought by landing the free molecule, so a lower form may lie behind a barrier. A path may pass through such a form, and the values still count from the given one.", "the_layer_alone_in_rev-vdW-DF2": {"copies_by_their_bonds": {"C to 2 Mo; H to 1 Mo": 3, "C to 3 Mo": 3, "C to 2 Mo": 2}}, "search": "The learned potential PET-MAD began 18 scans and 40 guesses with the bonds half made, tried tops in 80 further arrangements of the spectators, and refined the lowest. DFT tried 2 of its lowest paths, and a lower one may exist. Moves between sites, of the spectators too, are taken to be faster than the step.", "known_errors": ["Against 15 barriers of small molecules on Ru, Rh, Ir and NiAl, derived from measurements (three are those of functionals that match molecular beams, one of them RPBE), the mean absolute error was 0.41 eV (46% of the mean size) in rev-vdW-DF2, 0.50 (55%) in r²SCAN+rVV10, 0.35 (39%) in optB88-vdW and 0.16 (18%) in RPBE. On average rev-vdW-DF2 put the 7 from the gas 0.56 eV (77%) too low, the 5 splittings on the surface 0.29 eV (31%) too low and the 3 recombinations 0.28 eV (22%) too high. In rev-vdW-DF2, 29 differences between them of over 0.2 eV (0.87 on average) were 58% off, and 86% had the right sign. So rev-vdW-DF2 missed our pass mark (0.2 eV and 25%, with differences under 50% off and 85% right in sign). RPBE met it. Trends between faces are barely tested. No measured case had a halogen, a precursor or a large ligand, or was on Mo or a silicide.", "In all 26 whole reactions that were checked against tabulated enthalpies (of metal halides, carbonyls and RuO₄), all four methods put the way from the gaseous precursor to the film too far uphill, by a mean 1.6 to 1.9 eV a molecule (47% to 57% of the mean size). Their spread doesn't show this error, and how it's shared among the steps is unknown.", "That check is of clean faces. Among spectators only two values were checked, water's binding among O on Ru and CO's barrier to burning among O on Rh (with 0.44 of a layer, against the measured 0.5), and the mean absolute error was 0.18 eV (20% of the mean size) in rev-vdW-DF2, 0.33 (37%) in r²SCAN+rVV10, 0.18 (21%) in optB88-vdW and 0.27 (30%) in RPBE. These are too few for a pass.", "A lower arrangement may exist. A fragment that is no step's reactant has seldom had such a start.", "Of 161 random states and tops on covered faces, a search twice as long from another seed found one lower by over 0.1 eV for 29 (18%), by 1.12 eV at most, and only a higher one for 25. It found one for 1 of the 2 that had none.", "In 14 random cases with no spin in the narrower cells, VASP's r²SCAN+rVV10 gave the saddles' heights over their two ends within 0.008 eV of this program's on average (1.0% of their mean size), and 0.04 eV at worst."], "outcome": "The top is a saddle that was converged on DFT's forces, with a negative curvature along its mode. DFT relaxations from its two sides gave the structures before and after it. Those could stop at 0.05 eV/Å, so either may be a shelf and no true minimum.", "top_above_the_reactants_eV": {"covered": {"r²SCAN+rVV10": 0.66, "optB88-vdW": 0.56, "RPBE": 0.61}, "clean": {"rev-vdW-DF2": 0.42, "r²SCAN+rVV10": 0.45, "optB88-vdW": 0.4, "RPBE": 0.38}}, "top_above_the_free_molecule_eV": {"covered": {"r²SCAN+rVV10": -3.31, "optB88-vdW": -2.68, "RPBE": 0.09, "signs": "differ, but only by RPBE's"}, "clean": {"rev-vdW-DF2": -5.86, "r²SCAN+rVV10": -6.55, "optB88-vdW": -5.74, "RPBE": -3.64}}, "rise_of_the_top_from_the_clean_face_eV": {"r²SCAN+rVV10": 3.25, "optB88-vdW": 3.07, "RPBE": 3.73, "signs": "agree"}, "entrance": "PET-MAD pressed the molecule through the layer onto the slab and lifted it off in several ways, and DFT relaxed only the highest point of the lowest one or two, with the height of its centre held and springs that keep its bonds from stretching far, which can raise it. A point whose layer then moved by over 0.8 Å is passed over, so the easiest way in may be lower. It lay 4.6 Å from the slab, and at -0.58 eV against the free molecule in rev-vdW-DF2. So no clear barrier over the gas was seen, but the potential may hide one further in.", "rates": {"about": "By transition-state theory, at kT/h over the highest in free energy of the top and the two sides, with no tunnelling, diffusion or count of equivalent paths. Where two fragments meet, a constant is per site, and is to be multiplied by both coverages. The adsorbate's atoms vibrate harmonically on a rigid slab, with imaginary modes and those under 50 cm⁻¹ raised to that, which understates the entropy of what is loosely bound. They leave out the layer's own vibrations and the entropy of its arrangements. The products apart have no energy here, so no rise to them is counted.", "°C": [200, 300, 400], "forward": {"rev-vdW-DF2_zero_point_change_to_the_top_eV": -0.02, "rev-vdW-DF2_prefactor_over_the_top_at_300_°C_per_s": "4.9e+12", "log10_rate_constant_per_s": {"rev-vdW-DF2": [6.3, 7.5, 8.3], "r²SCAN+rVV10": [5.9, 7.1, 8.0], "optB88-vdW": [7.0, 8.0, 8.7], "RPBE": [6.4, 7.5, 8.3], "range": [1.1, 0.9, 0.7], "range_without_RPBE": [1.1, 0.9, 0.7]}}, "from_the_gas": {"about": "Of an ideal gas that is trapped at every collision, and then either leaves or takes this step, on 15 sites a nm². It assumes a free way to where the path begins, which may be a ready hole in the layer, so the real chance may be orders of magnitude lower.", "collisions_per_site_and_s_at_10_Pa": [4100.0, 3800.0, 3500.0], "log10_chance_per_collision_if_the_way_in_is_free": {"rev-vdW-DF2": [0.0, 0.0, 0.0], "r²SCAN+rVV10": [0.0, 0.0, 0.0], "optB88-vdW": [0.0, 0.0, 0.0], "RPBE": [-8.0, -7.7, -7.4], "range": [8.0, 7.7, 7.4], "range_without_RPBE": [0.0, 0.0, 0.0]}}}, "in_rev-vdW-DF2": {"apart": {"MoO2I2*": "Mo to 4 Mo; I to 2 Mo; O to 3 Mo (×2); Mo to a spectator's C"}, "along_the_path": {"before": {"eV_against_the_top_on_the_structures_mesh": -0.58, "parting_Mo1–O5_Å": 2.24, "bonded": "Mo to 4 Mo; I to 2 Mo; O to 3 Mo (×2); Mo to a spectator's C"}, "top": {"eV_against_the_top_on_the_structures_mesh": 0.0, "parting_Mo1–O5_Å": 3.03, "bonded": "Mo to 4 Mo; I to 2 Mo; O to 3 Mo; O to 4 Mo; Mo to a spectator's C"}, "after": {"eV_against_the_top_on_the_structures_mesh": -0.44, "parting_Mo1–O5_Å": 3.73, "bonded": "Mo to 4 Mo; I to 2 Mo; O to 3 Mo (×2); Mo to a spectator's C"}}, "at_the_top": {"bonds_to_the_slab_Å": {"Mo1–Mo(s)": [2.61, 2.62, 2.76, 3.21], "I2–Mo(s)": [2.83, 3.08], "O4–Mo(s)": [2.03, 2.14, 2.18], "O5–Mo(s)": [2.04, 2.08, 2.25, 2.44]}, "own_bonds_Å": {"Mo1–I2": 2.9, "Mo1–I3": 2.74, "Mo1–O4": 2.06}, "bader_charge_e": -2.14, "bader_charges_e": {"Mo1": 0.89, "I2": -0.36, "I3": -0.47, "O4": -1.09, "O5": -1.11}, "work_function_eV": {"the_layer_alone": 3.7, "with_it": 4.63}, "wavenumbers_cm-1": "32 38 72 76 85 103 111 177 214 229 340 413 456 507 529", "to_the_nearest_spectators_Å": ["Mo1–C(l) 2.13", "O4–C(l) 2.68", "I2–H(l) 2.79"], "structure_Å": "Mo1 0.00 0.00 1.90; I2 2.25 1.74 2.45; I3 0.31 -1.20 4.34; O4 -1.80 -0.65 1.14; O5 1.08 -2.65 0.91; Mo(s) 1.11 1.27 -0.10; Mo(s) 2.18 -1.27 -0.10; Mo(s) -1.61 1.20 0.01; Mo(s) -0.51 -1.51 -0.18; Mo(s) 3.83 1.21 -0.15; Mo(s) -3.39 -1.37 -0.10; Mo(s) 2.87 -3.94 -0.14; Mo(s) -0.01 -4.19 0.05; C(l) -1.34 1.54 2.50; C(l) -4.41 -0.72 1.77; H(l) 5.04 1.78 2.36"}}, "doubts": ["Some of these results are doubtful; see the notes after them."], "notes_on_the_results": {"doubts": ["On PET-MAD 109 of 112 starts of MoO2I2* on the clean face broke up, so it may split as it lands. Its state is only the lowest that stayed whole.", "On a rigid slab the saddle has no imaginary mode, so its lowest one is left out of the rates."]}, "run_times": ["a search for a fragment's layers with the learned potential PET-MAD (128 atoms): 2,259 s on 16 vCPUs (AMD EPYC).", "anneals by molecular dynamics, and relaxations with a learned potential, and not DFT (96 atoms): 105 s on one shared H100.", "relaxations with a learned potential, and not DFT (96 atoms): 1 s on one shared H100.", "rev-vdW-DF2 relaxation of a slab in our DFT code, 5 runs (96 atoms): 73 to 165 s each on 16 vCPUs (AMD EPYC).", "rev-vdW-DF2 single point on a slab in our DFT code, with a search for lower electronic states, 3 runs (96 to 101 atoms): 22 to 317 s each on 16 vCPUs (AMD EPYC).", "a search for a fragment's poses with the learned potential PET-MAD (69 atoms): 658 s on 16 vCPUs (AMD EPYC).", "a search for a step's saddles with the learned potential PET-MAD, 2 runs (69 to 101 atoms): 846 to 1,832 s each on 16 vCPUs (AMD EPYC).", "a search for a fragment's poses among spectators with the learned potential PET-MAD (101 atoms): 848 s on 16 vCPUs (Intel Xeon).", "rev-vdW-DF2 search for a saddle and its ends in our DFT code, with the learned potential PET-MAD choosing the steps (101 atoms): 1,979 s on 16 vCPUs (Intel Xeon).", "r²SCAN+rVV10 single point on a slab in our DFT code, with a search for lower electronic states, 2 runs (96 to 101 atoms): 133 to 166 s each on 16 vCPUs (AMD EPYC).", "optB88-vdW single point on a slab in our DFT code, with a search for lower electronic states, 2 runs (96 to 101 atoms): 44 to 65 s each on 16 vCPUs (AMD EPYC).", "RPBE single point on a slab in our DFT code, with a search for lower electronic states, 2 runs (96 to 101 atoms): 36 to 62 s each on 16 vCPUs (AMD EPYC).", "rev-vdW-DF2 force constants of an adsorbate by finite differences in our DFT code (101 atoms): 530 s on 16 vCPUs (AMD EPYC)."]}